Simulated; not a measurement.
{"formula": "Ba5SrPt4", "space_group": "C2/m", "property": "Bader charges", "method": {"name": "r²SCAN, with Bader's analysis of the density", "program": "our DFT code", "known_error": "In our tests on over 100 crystals, our DFT code's and VASP's mean charges of an element differed by 0.01 e in the median, and by about 0.3 e at most, in perchlorates, where our DFT code's match a calculation with all the electrons."}, "notes": ["Sites are numbered by element in the order of the structure's list, and are given only where an element's atoms differ by 0.05 e or more.", "A Bader charge is not an oxidation state: in a salt it's usually smaller, and in an alloy it also counts how the atoms share the space.", "Our own script averages the atoms' charges, and gives any maximum of the density on a bond between two like atoms of a non-metal or metalloid to those atoms.", "Electrons between the atoms, as in an electride, count as an atom's unless the density has a maximum there.", "The values leave out spin–orbit coupling."], "caution": "The crystal's structure or ground state is in some doubt; see the notes after the results.", "structure": {"cell": {"a": 19.588, "b": 4.529, "c": 8.974, "beta": 103.91}, "sites": [["Ba", "2a", 0, 0, 0], ["Ba", "4i", 0.3353, 0, 0.6447], ["Ba", "4i", 0.3413, 0, 0.1826], ["Sr", "2c", 0, 0, 0.5], ["Pt", "4i", 0.1677, 0, 0.5946], ["Pt", "4i", 0.499, 0, 0.75]], "relaxed_in": "r²SCAN", "starting_structure": "a calculated one from the Alexandria database"}, "values": {"mean_charges_e": {"Ba": 1.0, "Sr": 1.39, "Pt": -1.59}, "charges_of_unlike_sites_e": {"Ba1": 0.95, "Ba2": 1.08, "Ba3": 0.94}, "mean_basin_volumes_Å3": {"Ba": 39.6, "Sr": 20.1, "Pt": 42.1}}, "ground_state": {"method": "r²SCAN", "program": "our DFT code", "energy_above_hull_meV_per_atom": 53, "magnetic_order": "ferromagnetic", "kind_of_order_is_decided_in_this_method": false}, "notes_on_the_results": {"notes": ["The remaining notes are on the crystal's structure and ground state.", "The magnetic order is undecided, since no order with opposed spins was tried. DFT often gives a metal weak moments that the real one lacks, so this one's may not be real."]}, "run_times": {"this_property": ["Our DFT code, r²SCAN single point with Bader charges (10 atoms, 270 k-points, spin-polarised): 1.8 min on 16 vCPUs (AMD EPYC)."]}}